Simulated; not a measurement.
{"formula": "BaMn(AsO4)2", "space_group": "C2/m", "property": "lattice thermal conductivity", "of": {"temperature_K": 600}, "method": {"name": "the phonons' Boltzmann equation with three-phonon, four-phonon and isotope scattering but none by spins, and wave-like tunnelling between branches, on forces from r²SCAN+U", "program": "The DFT code, phono3py 4.13 and FourPhonon 1.3, with our own scripts for the force constants", "known_error": "In our test of r²SCAN near 300 K on 7 crystals with such strongly damped phonons, it was typically a factor of 1.4 from the measured value, and mostly too low. None of those was a metal or a magnet, or held hydrogen."}, "notes": ["The crystal is taken as perfectly ordered, and any mixing of its elements on one kind of site, as in a solid solution, would usually lower the conductivity, and greatly if their masses differ widely.", "The conductivity is a mean over directions, for the perfect lattice as it is at 0 K, whether or not that survives to this temperature.", "The force constants were fitted to the forces in 58 randomly displaced supercells, with Born charges found by perturbation theory with PBEsol+U, on the crystal as relaxed in that, with a U of 3.9 eV on Mn.", "The strongest bonds set the cubic forces' share, which says little of a loosely held atom.", "The carriers' medians are weighted by the heat that each mode carries, and that of the free path needn't be the product of the other two. These medians follow whichever modes still carry the heat, so more scattering can raise them.", "The carriers' speed along a direction is only its part that way, and the figures that name no direction are of the mean.", "Branches are counted from the lowest at each wavevector.", "The phonons' mesh has 630 wavevectors, and a listed mode's share of the heat is that of all its equivalent wavevectors together. The modes nearest Γ also stand for the longer waves that the mesh misses, so their shares, and those of the lowest frequencies, depend on the mesh. The four-phonon rates are sampled at random, so the lifetime and share of a mode that is scattered mostly that way can be far off.", "Tunnelling between branches is in the conductivity, and is left out of the shares of the heat and of the medians.", "An element's sites are numbered in the order in which the structure lists them.", "The heat capacity and the diffusivity too are the vibrations' alone.", "Wavevectors q are in the reciprocal axes of the conventional cell.", "The remaining notes are on the crystal's structure and ground state.", "In our tests on oxides, the gap in r²SCAN with a U missed measured ones by 0.5 eV on average, and was about as often too wide as too narrow.", "r²SCAN+U can choose the wrong magnetic order, or give one to a crystal that really has none."], "caution": "Some of these results are doubtful; see the notes after them.", "structure": {"cell": {"a": 8.114, "b": 5.345, "c": 7.764, "beta": 94.96}, "sites": [["Ba", "2a", 0, 0, 0], ["Mn", "2c", 0, 0, 0.5], ["As", "4i", 0.3717, 0, 0.6922], ["O", "4i", 0.2302, 0, 0.521], ["O", "4i", 0.3149, 0, 0.8927], ["O", "8j", 0.0029, 0.244, 0.3214]], "relaxed_in": "r²SCAN+U (U = 1.7 eV on Mn)", "starting_structure": "a calculated one from the Alexandria database"}, "values": {"conductivity_W_per_m_K": 1.4, "conductivity_by_axis_W_per_m_K": {"a": 1.3, "b": 2.1, "c": 0.94}, "principal_conductivities_W_per_m_K": [0.92, 1.3, 2.1], "isotopically_pure_conductivity_W_per_m_K": 1.4, "conductivity_in_100_nm_grains_W_per_m_K": 1.4, "conductivity_by_axis_within_one_100_nm_grain_W_per_m_K": {"a": 1.2, "b": 2.0, "c": 0.86}, "frequency_below_which_heat_is_carried_in_100_nm_grains_cm-1": {"50%": 167, "90%": 493}, "percent_of_heat_by_the_lowest_three_branches_in_100_nm_grains": 34, "lattice_thermal_diffusivity_mm2_per_s": 0.53, "isochoric_heat_capacity_MJ_per_m3_K": 2.68, "heat_carriers": {"median_free_path_nm": 1.1, "median_speed_km_per_s": 2.3, "median_lifetime_ps": 0.52, "percent_of_heat_capacity_that_carries_half_the_heat": 6.0}, "heat_carriers_along_the_best_direction": {"median_speed_km_per_s": 2.2, "median_lifetime_ps": 0.45, "percent_of_heat_capacity_that_carries_half_the_heat": 4.5}, "heat_carriers_along_the_worst_direction": {"median_speed_km_per_s": 1.8, "median_lifetime_ps": 1.7, "percent_of_heat_capacity_that_carries_half_the_heat": 0.36}, "frequency_below_which_heat_is_carried_cm-1": {"50%": 144, "90%": 479}, "percent_of_heat_by_frequency_cm-1": {"0 to 100": 43, "100 to 200": 15, "200 to 300": 17, "300 to 400": 11, "400 to 500": 5, "500 to 600": 5, "over 600": 4}, "percent_of_heat_by_branch": {"1": 6, "2": 14, "3": 19, "4": 3, "5": 4, "6": 2, "7 to 36": 52}, "modes_that_carry_the_most_heat": [{"branch": 3, "at": "q = (0, 1/9, 0)", "equivalent_wavevectors": 2, "frequency_cm-1": 44, "speed_km_per_s": 5.6, "lifetime_ps": 9.9, "percent_of_heat": 4.6}, {"branch": 3, "at": "q = (0, 0, 1/7)", "equivalent_wavevectors": 2, "frequency_cm-1": 31, "speed_km_per_s": 5.1, "lifetime_ps": 12, "percent_of_heat": 4.0}, {"branch": 3, "at": "q = (1/5, 0, 0)", "equivalent_wavevectors": 2, "frequency_cm-1": 38, "speed_km_per_s": 4.7, "lifetime_ps": 4.8, "percent_of_heat": 2.0}, {"branch": 3, "at": "q = (1/5, 0, −1/7)", "equivalent_wavevectors": 2, "frequency_cm-1": 53, "speed_km_per_s": 5.1, "lifetime_ps": 4.8, "percent_of_heat": 1.9}, {"branch": 2, "at": "q = (0, 0, 1/7)", "equivalent_wavevectors": 2, "frequency_cm-1": 19, "speed_km_per_s": 3.0, "lifetime_ps": 14, "percent_of_heat": 1.5}, {"branch": 3, "at": "q = (1/5, 1/9, 0)", "equivalent_wavevectors": 4, "frequency_cm-1": 55, "speed_km_per_s": 4.2, "lifetime_ps": 2.6, "percent_of_heat": 1.4}, {"branch": 3, "at": "q = (0, 1/9, 1/7)", "equivalent_wavevectors": 4, "frequency_cm-1": 50, "speed_km_per_s": 4.6, "lifetime_ps": 2.2, "percent_of_heat": 1.2}, {"branch": 2, "at": "q = (0, 1/9, 1/7)", "equivalent_wavevectors": 4, "frequency_cm-1": 31, "speed_km_per_s": 3.0, "lifetime_ps": 3.8, "percent_of_heat": 0.8}], "heat_capacity_weighted_anharmonic_linewidth_percent_of_frequency": 7.6, "that_linewidth_without_four_phonon_scattering_percent": 4.5, "cubic_forces_at_classical_thermal_displacements_percent_of_harmonic": 21, "four_phonon_percent_of_heat_carrying_phonons_scattering": 27, "tunnelling_percent_of_conductivity": 34}, "ground_state": {"method": "r²SCAN+U", "program": "dft", "energy_above_hull_meV_per_atom": 3, "magnetic_order": "antiferromagnetic"}, "notes_on_the_results": {"notes": ["The direction of the lowest principal value lies 10° from the normal to a and b.", "The forces are those of the antiferromagnetic state that was calculated, at 0 K. Its spins then have less symmetry than the crystal, so the fit averages the force constants over their domains, and misses the harmonic forces by 0.5%. Heat that the spins carry is left out, and so is their scattering of phonons. That scattering would lower the lattice's part, above all where the spins are disordered. In our test at 300 K, MnF₂, MnO and MnTe, and NiO and Fe₂O₃ with a U, came out at 0.7 to 1.4 times their measured conductivities, but Cr₂O₃ at 3.4 times.", "The conductivity would be 40% higher without four-phonon scattering, and unchanged in the relaxation-time approximation.", "Our own correction for the longest sound waves, which phono3py's mesh samples poorly, gives 6% of the conductivity.", "The grains' walls are taken to scatter every phonon. The conductivity in grains includes 0.49 W/(m K) of tunnelling, which was calculated again with the walls' scattering added to the modes' widths. The values by axis within one grain include tunnelling.", "Tunnelling isn't calculated again for the mean values without four-phonon scattering and with one isotope of each element, but is held at 0.49 W/(m K).", "By the fitted force constants, the lowest optical mode at Γ is 67 cm⁻¹, moving the atoms mostly along b, with 67% of its kinetic energy on Ba, 18% on O (11% on O2) and 11% on As; and the lowest mode of the waves that double the cell, at q = (1, 0, 1/2), is 13 cm⁻¹, moving the atoms mostly along b, with 69% of its kinetic energy on Ba and 29% on O (20% on O3). Under 40 cm⁻¹ the fit can be off by tens of cm⁻¹, and can hide a weak instability. A mode can be low because its atoms are heavy, so these shares needn't show which atom is held most loosely.", "At 600 K its phonons are strongly damped. Heat then also shifts their frequencies, which is left out, and can change the value by a third or more.", "In its harmonic spectrum, by frozen waves, a mode at Γ or on the zone's boundary is too soft, beside the calculation's noise, to be sure of its frequency or that it's real."]}, "run_times": {"this_property": ["Drawing of randomly displaced supercells: 3 s on 4 vCPUs (AMD EPYC).", "r²SCAN+U single point, 30 runs (spin-polarised): from 15 s (72 atoms, 4 k-points) to 64 s (120 atoms, 2×2×2 k-mesh) on 16 vCPUs, summing to 15 min.", "r²SCAN+U single point, 32 runs (spin-polarised): from 28 s (72 atoms, 4 k-points) to 4.7 min (120 atoms, 6 k-points) on 4 vCPUs, summing to 50 min.", "PBEsol+U single point (24 atoms, 45 k-points, spin-polarised): 28 s on 4 vCPUs (Intel Xeon 6975P-C).", "PBEsol+U single point (24 atoms, 128 k-points, spin-polarised): 18 s on 16 vCPUs (AMD EPYC).", "PBEsol+U relaxation (24 atoms, 45 k-points, spin-polarised, 6 steps): 49 s on 4 vCPUs (Intel Xeon 6975P-C).", "PBEsol+U single point with band energies, 2 runs (24 atoms, 128 k-points, spin-polarised): 40 s (bands at 97 k-points) and 41 s (bands at 147 k-points) on 16 vCPUs.", "PBEsol+U single point with band energies (24 atoms, 128 k-points, bands at 30 k-points, spin-polarised): 1.9 min on 4 vCPUs (Intel Xeon Platinum 8259CL).", "PBEsol+U DFPT permittivity and Born charges with their ground state (24 atoms, 54 k-points, 96-point k-mesh for the field's response in a reduced basis, spin-polarised): 3.8 min on 16 vCPUs (AMD EPYC).", "phono3py and FourPhonon, phonon Boltzmann transport with three-phonon scattering and randomly sampled four-phonon processes, after a fit of force constants to given forces (12 atoms, 630 three-phonon q-points): 9.7 min on 16 vCPUs (AMD EPYC).", "Together these used 12 vCPU-hours."]}}